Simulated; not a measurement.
{"formula": "ZrVRu2", "space_group": "Fm-3m", "property": "relaxed structure and formation energy", "method": {"name": "r²SCAN", "program": "dft", "known_error": "On magnetic metals in our tests, it missed measured formation enthalpies by 0.08 eV per atom and volumes by 2% on average. Its competing phases and elements may have used any of our builds. Put on one zero, their energies agreed within 0.13 meV per atom in nine of ten, but about one magnetic run in fifty ended in another state."}, "notes": ["A learned potential took the relaxation's first steps, and DFT finished it. No distortion of lower symmetry was looked for, except any that an order of spins or orbitals brings, so the crystal may be unstable against one.", "The hull is built from a list of measured and predicted phases of these elements, in the same method. Most of those were relaxed by a learned potential and then loosely by DFT, which in a few left the potential's cell as it was.", "In our tests the cohesive energies of 22 transition metals missed by 0.4 eV per atom on average, and a compound carries its elements' errors in proportion.", "The states at the Fermi level are averaged over about 0.1 eV.", "The formation energy is relative to ω-Zr (lower in r²SCAN than its usual form), bcc V and hcp Ru.", "Our list of phases has no other structure of this formula, so none was compared.", "r²SCAN can give a metal moments that are too large, or that the real one lacks, and can choose the wrong order."], "caution": "Some of these results are doubtful; see the notes after them.", "structure": {"cell": {"a": 6.273}, "sites": [["Zr", "4a", 0, 0, 0], ["V", "4b", 0.5, 0.5, 0.5], ["Ru", "8c", 0.25, 0.25, 0.25]], "relaxed_in": "r²SCAN", "before_relaxation": {"source": "a calculated one from the Alexandria database", "space_group": "Fm-3m", "cell": {"a": 6.307}, "sites": [["Zr", "4a", 0, 0, 0], ["V", "4b", 0.5, 0.5, 0.5], ["Ru", "8c", 0.25, 0.25, 0.25]]}}, "values": {"formation_energy_eV_per_atom": -0.414, "energy_above_hull_meV_per_atom": 111, "cohesive_energy_eV_per_atom": 6.15, "band_gap_eV": 0.0, "states_at_fermi_level_per_eV_per_atom": 0.55, "unenhanced_sommerfeld_coefficient_mJ_per_K2_per_mol_of_atoms": 1.3, "density_g_per_cm3": 9.26, "volume_Å3_per_atom": 15.43, "magnetic_order": "antiferromagnetic", "kind_of_order_is_decided_in_this_method": true, "net_moment_μB_per_formula_unit": 0.0, "dimensions_of_bonding": 3, "is_polar": false, "nearest_neighbours_Å": {"V–Ru": 2.72, "Zr–Ru": 2.72}, "neighbours": {"Zr": "8 Ru at 2.72 Å and 6 V at 3.14 Å", "V": "8 Ru at 2.72 Å and 6 Zr at 3.14 Å", "Ru": "4 V at 2.72 Å, 4 Zr at 2.72 Å and 6 Ru at 3.14 Å"}, "lowest_mixture_of_other_formulas": [{"formula": "ZrRu", "space_group": "Pm-3m", "share_of_atoms": 0.5, "formation_energy_eV_per_atom": -0.72, "structure_is_from": "the Materials Project"}, {"formula": "V5Ru3", "space_group": "Cmmm", "share_of_atoms": 0.25, "formation_energy_eV_per_atom": -0.367, "structure_is_from": "Alexandria"}, {"formula": "V3Ru5", "space_group": "Pbam", "share_of_atoms": 0.25, "formation_energy_eV_per_atom": -0.29, "structure_is_by_analogy": true}], "energy_above_that_mixture_meV_per_atom": 111}, "notes_on_the_results": {"notes": ["In its magnetic order, a distortion strains the crystal by up to 0.9%, which is averaged out in the structure that is given."]}, "run_times": {"relaxation_and_ground_state": ["The learned potential PET-OMat, first guess at the structure, which DFT may not use (4 atoms): 11 s on 4 vCPUs (AMD EPYC).", "r²SCAN single point, 8 runs: from 4 s (4 atoms, 8×8×8 k-mesh, light settings) to 37 s (16 atoms, 128 k-points, spin-polarised, light settings) on 4 vCPUs (Intel Xeon), summing to 1.9 min.", "r²SCAN single point, 4 runs (spin-polarised): from 23 s (16 atoms, 128 k-points, light settings) to 49 s (16 atoms, 864 k-points) on 16 vCPUs (Intel Xeon), summing to 2.5 min.", "r²SCAN relaxation (4 atoms, 9×9×9 k-mesh, spin-polarised, 5 steps): 10 s on 4 vCPUs (Intel Xeon).", "r²SCAN relaxation, 4 runs (spin-polarised, 4 steps): from 8 s (8 atoms, 294 k-points) to 36 s (8 atoms, 1,728 k-points) on 16 vCPUs (Intel Xeon), summing to 82 s.", "r²SCAN single point with band energies (16 atoms, 864 k-points, bands at 100 k-points, spin-polarised): 51 s on 16 vCPUs (Intel Xeon).", "Together these used 84 vCPU-minutes."]}}